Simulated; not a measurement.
{"formula": "Ag2ZnSiO4", "space_group": "I-4", "property": "Seebeck coefficient against doping and temperature", "of": {"carriers": "holes"}, "method": {"name": "Boltzmann equation at a constant relaxation time, on r²SCAN's bands with spin–orbit coupling", "program": "The DFT code and BoltzTraP2 26.3.1", "known_error": "In our tests on 18 doped crystals with gaps under 1 eV in r²SCAN, it missed 76 measured coefficients by 24 μV/K in the median, and nine in ten by under 100."}, "notes": ["BoltzTraP2 interpolated the bands from 231 k-points that symmetry leaves distinct, and misses further points near the edges by about 1 meV.", "Each mass is that of one parabolic band with as many holes and the same conductivity or Seebeck coefficient. Those are of the holes alone, and count the undoped crystal's own among them.", "The values without an axis are for grains of all orientations side by side.", "While one sign of carrier conducts, the coefficient depends on how the relaxation time changes with energy, and not on its length. The second set of values has scattering in proportion to the density of states, which in doped crystals missed measurements by more, nearly always falling short, and sometimes had the wrong sign.", "Doping only moves the Fermi level in the static crystal's bands, which is crude at 10²¹ per cm³. Phonon drag and polarons are left out, and whether the crystal can be so doped or so heated isn't calculated.", "The remaining notes are on the crystal's structure and ground state.", "r²SCAN puts Cu's and Ag's filled d levels too high, so such a compound's gap is typically 0.8 to 1.5 eV too narrow, and can close."], "caution": "Some of these results are doubtful; see the notes after them.", "structure": {"cell": {"a": 4.996, "c": 8.272}, "sites": [["Ag", "2a", 0, 0, 0], ["Ag", "2c", 0, 0.5, 0.25], ["Zn", "2b", 0, 0, 0.5], ["Si", "2d", 0, 0.5, 0.75], ["O", "8g", 0.1519, 0.2773, 0.6376]], "relaxed_in": "r²SCAN", "starting_structure": "a calculated one from the Alexandria database"}, "values": {"net_doping_per_cm3": [1e+18, 1e+19, 1e+20, 1e+21], "seebeck_coefficient_microvolt_per_K": {"300 K": [771, 573, 376, 187], "600 K": [789, 640, 442, 245], "900 K": [-358, 374, 470, 276]}, "seebeck_coefficient_with_scattering_by_density_of_states_microvolt_per_K": {"300 K": [696, 498, 303, 132], "600 K": [-578, 532, 402, 211], "900 K": [-450, -561, 100, 249]}, "seebeck_coefficient_by_axis_microvolt_per_K": {"a": {"300 K": [774, 576, 379, 190], "600 K": [800, 642, 444, 247], "900 K": [-326, 424, 472, 277]}, "c": {"300 K": [754, 556, 359, 173], "600 K": [722, 628, 431, 234], "900 K": [-435, 145, 458, 269]}}, "conductivity_over_relaxation_time_1e18_per_ohm_m_s": {"300 K": [0.008, 0.08, 0.79, 7.4], "600 K": [0.006, 0.058, 0.58, 5.5], "900 K": [0.079, 0.06, 0.46, 4.4]}, "conductivity_over_relaxation_time_by_axis_1e18_per_ohm_m_s": {"a": {"300 K": [0.01, 0.1, 1.0, 9.4], "600 K": [0.0076, 0.075, 0.74, 7.1], "900 K": [0.084, 0.074, 0.59, 5.7]}, "c": {"300 K": [0.0039, 0.039, 0.38, 3.4], "600 K": [0.0027, 0.025, 0.25, 2.4], "900 K": [0.07, 0.032, 0.19, 1.8]}}, "undoped_seebeck_coefficient_microvolt_per_K": {"600 K": -583, "900 K": -399}, "undoped_seebeck_coefficient_with_scattering_by_density_of_states_microvolt_per_K": {"600 K": -656, "900 K": -419}, "undoped_seebeck_coefficient_by_axis_microvolt_per_K": {"a": {"600 K": -554, "900 K": -381}, "c": {"600 K": -648, "900 K": -439}}, "undoped_conductivity_over_relaxation_time_1e18_per_ohm_m_s": {"600 K": 0.0039, "900 K": 0.11}, "undoped_conductivity_over_relaxation_time_by_axis_1e18_per_ohm_m_s": {"a": {"600 K": 0.0041, "900 K": 0.11}, "c": {"600 K": 0.0035, "900 K": 0.097}}, "undoped_carriers_of_each_sign_per_cm3": {"600 K": 4.5e+16, "900 K": 1.3e+18}, "fermi_level_below_the_valence_band_top_eV": {"300 K": [-0.17, -0.11, -0.05, 0.02], "600 K": [-0.4, -0.28, -0.16, -0.03], "900 K": [-0.59, -0.46, -0.28, -0.1]}, "conductivity_mass_in_electron_masses": {"300 K": [3.5, 3.5, 3.6, 3.8], "600 K": [4.8, 4.8, 4.9, 5.1], "900 K": [6.2, 6.2, 6.2, 6.4]}, "seebeck_mass_in_electron_masses": {"300 K": [8.6, 8.6, 8.6, 8.6], "600 K": [7.3, 7.3, 7.2, 7.0], "900 K": [6.2, 6.2, 6.2, 6.0]}, "highest_power_factor_over_relaxation_time_1e10_W_per_m_K2_s": {"300 K": 26, "600 K": 33, "900 K": 33}, "doping_at_that_power_factor_per_cm3": {"300 K": 1e+21, "600 K": 1e+21, "900 K": 1e+21}, "seebeck_coefficient_at_that_power_factor_microvolt_per_K": {"300 K": 187, "600 K": 245, "900 K": 276}, "gap_of_these_bands_eV": 0.85}, "ground_state": {"method": "r²SCAN", "program": "dft", "energy_above_hull_meV_per_atom": 14, "magnetic_order": "none"}, "notes_on_the_results": {"notes": ["The undoped crystal's own electrons and holes change the coefficient by 10 μV/K or more up to 10¹⁸ per cm³ at 600 K and up to 10¹⁹ at 900 K, and the second set's often at heavier doping and lower temperature too. Those values, of which some even have their sign reversed, hang on the gap, and on giving electrons and holes the same relaxation time. r²SCAN usually makes a gap too narrow. HSE06 gives these bands a gap of 2.06 eV.", "The bands have a gap of 0.85 eV, against a gap of 0.89 eV without spin–orbit coupling.", "Within 0.3 eV of their top, the valence bands have maxima at a point near k = (0.57, 0.08, 0.01) (4 valleys, in one spin–orbit branch), at a point near k = (0.56, 0.07, 0.01) (4 valleys, in one spin–orbit branch, 0.03 eV lower), at the zone-boundary point k = (0.5, 0, 0.5) (2 valleys, in one spin–orbit branch, 0.18 eV lower) and at the zone-boundary point k = (0.5, 0, 0.5) (4 valleys, in one spin–orbit branch, 0.22 eV lower). Here k is in the reciprocal axes of the conventional cell. Valleys with a barrier of under 15 meV between them count as one. Where the coupling parts the spins, a valley that is named for a point may lie beside it.", "The undoped values hang on the gap, and the coefficient above all on the assumption that electrons and holes have the same relaxation time. At 600 K they hold only for a perfect crystal, since a real one's defects can outnumber so few carriers. At 600 K the coefficient can be tens of μV/K off, since the sums count no state over 18 kT from the Fermi level. At 300 K the gap is too wide for the sums to give them.", "The highest power factor is sought among the dopings of 10¹⁷ to 10²¹ per cm³ that give the coefficient the carriers' own sign, and leave the Fermi level within 0.5 eV of the gap. At 300, 600 and 900 K it is still rising at one of those limits."]}, "run_times": {"this_property": ["r²SCAN+SOC single point with band energies, 3 runs (8 atoms, 6×6×6 k-mesh): from 13 s (bands at 24 k-points) to 23 s (bands at 180 k-points) on 16 vCPUs (AMD EPYC), summing to 50 s.", "BoltzTraP2, band interpolation and Boltzmann transport (8 atoms, 12 bands, 231 irreducible k-points): 10 s on 4 vCPUs (AMD EPYC).", "BoltzTraP2, band interpolation and search for valleys (8 atoms, 12 bands, 231 irreducible k-points): 4 s on 4 vCPUs (AMD EPYC).", "Together these used 14 vCPU-minutes."]}}